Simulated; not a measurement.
{"formula": "Sc4SbN2S", "space_group": "P-6m2", "property": "relaxed structure and formation energy", "method": {"name": "r²SCAN", "program": "dft", "known_error": "On compounds other than oxides and halides in our tests, it missed measured formation enthalpies by 0.06 eV per atom and volumes by 1.6% on average. Its competing phases and elements may have used any of our builds. Put on one zero, their energies agreed within 0.13 meV per atom in nine of ten, but about one magnetic run in fifty ended in another state."}, "notes": ["A learned potential took the relaxation's first steps, and DFT finished it. No distortion of lower symmetry was looked for, except any that an order of spins or orbitals brings, so the crystal may be unstable against one.", "The values with spin–orbit coupling rest on a further run, with no atom moved. All the others leave it out.", "The hull is built from a list of measured and predicted phases of these elements, in the same method. Most of those were relaxed by a learned potential and then loosely by DFT, which in a few left the potential's cell as it was.", "In our tests the cohesive energies of 22 transition metals missed by 0.4 eV per atom on average, and a compound carries its elements' errors in proportion.", "The states at the Fermi level are averaged over about 0.1 eV.", "A label such as Sc1 counts that element's sites, in the structure's order.", "Our list of phases has no other structure of this formula, so none was compared."], "values": {"formation_energy_eV_per_atom": -1.763, "energy_above_hull_meV_per_atom": 142, "cohesive_energy_eV_per_atom": 5.66, "band_gap_eV": 0.0, "states_at_fermi_level_per_eV_per_atom": 0.54, "unenhanced_sommerfeld_coefficient_mJ_per_K2_per_mol_of_atoms": 1.27, "density_g_per_cm3": 4.81, "volume_Å3_per_atom": 15.61, "magnetic_order": "none", "formation_energy_with_spin_orbit_eV_per_atom": -1.763, "band_gap_with_spin_orbit_eV": 0.0, "states_at_fermi_level_with_spin_orbit_per_eV_per_atom": 0.54, "dimensions_of_bonding": 3, "is_polar": false, "nearest_neighbours_Å": {"Sc–N": 2.26, "Sc–S": 2.61, "Sc–Sb": 3.02}, "neighbours": {"Sc1": "3 N at 2.27 Å, 3 S at 2.61 Å and 10 Sc (3 at 3.05, 6 at 3.35 and 1 at 3.49 Å) [ScN₃S₃ octahedron, angles 80 to 95°]", "Sc2": "3 N at 2.26 Å, 3 Sb at 3.02 Å and 9 Sc (3 at 3.05 and 6 at 3.35 Å)", "Sb": "6 Sc at 3.02 Å and 6 Sb at 3.35 Å [anticuboctahedron]", "N": "6 Sc (3 at 2.26 and 3 at 2.27 Å)", "S": "6 Sc at 2.61 Å"}, "lowest_mixture_of_other_formulas": [{"formula": "ScN", "space_group": "Fm-3m", "share_of_atoms": 0.5, "formation_energy_eV_per_atom": -2.18, "structure_is_from": "the Materials Project"}, {"formula": "Sc2SbS", "space_group": "Pnma", "share_of_atoms": 0.5, "formation_energy_eV_per_atom": -1.631, "structure_is_from": "OQMD"}], "energy_above_that_mixture_meV_per_atom": 142}, "structure": {"cell": {"a": 3.354, "c": 12.82}, "sites": [["Sc", "2g", 0, 0, 0.3638], ["Sc", "2h", "1/3", "2/3", 0.1804], ["Sb", "1a", 0, 0, 0], ["N", "2i", "2/3", "1/3", 0.2709], ["S", "1d", "1/3", "2/3", 0.5]], "relaxed_in": "r²SCAN", "before_relaxation": {"source": "a calculated one from the Open Quantum Materials Database", "space_group": "P-6m2", "cell": {"a": 3.344, "c": 12.89}, "sites": [["Sc", "2g", 0, 0, 0.3637], ["Sc", "2h", "1/3", "2/3", 0.1806], ["Sb", "1a", 0, 0, 0], ["N", "2i", "2/3", "1/3", 0.271], ["S", "1d", "1/3", "2/3", 0.5]]}}, "notes_on_the_results": {"notes": ["Through its 3 N and 3 S, Sc1 shares a face with 1 Sc, edges with 9 Sc, and corners with 9 Sc (Sc–N/S–Sc 136 to 179°). Through its 3 N, Sc2 shares edges with 3 Sc, and corners with 9 Sc (Sc–N–Sc 96 to 179°). That count leaves out Sb.", "The formation energy is relative to hcp Sc (ferromagnetic in r²SCAN, unlike the real metal; the moments lower that metal by about 40 meV per Sc atom), rhombohedral Sb, N₂ molecules and orthorhombic S₈.", "No lower state came from starting with parallel or opposed spins."]}, "run_times": {"relaxation_and_ground_state": ["The learned potential PET-MAD, first guess at the structure, which DFT may not use (8 atoms): 12 s on 4 vCPUs (AMD EPYC).", "r²SCAN single point, 10 runs (8 atoms): from 8 s (363 k-points, light settings) to 22 s (363 k-points, spin-polarised, light settings) on 4 vCPUs (Intel Xeon), summing to 2.6 min.", "r²SCAN single point, 2 runs (16 atoms, 162 k-points, spin-polarised, light settings): 9 to 13 s each on 16 vCPUs (Intel Xeon).", "r²SCAN relaxation (8 atoms, 363 k-points, 5 steps): 17 s on 4 vCPUs (Intel Xeon).", "r²SCAN relaxation (8 atoms, 900 k-points, 5 steps): 12 s on 16 vCPUs (Intel Xeon).", "r²SCAN single point with band energies (8 atoms, 432 k-points, bands at 150 k-points): 22 s on 4 vCPUs (Intel Xeon).", "r²SCAN single point with density of states (8 atoms, 243 k-points, 1,944-point k-mesh for the density of states): 22 s on 4 vCPUs (Intel Xeon).", "r²SCAN+SOC single point with density of states (8 atoms, 243 k-points, 1,944-point k-mesh for the density of states): 19 s on 16 vCPUs (Intel Xeon).", "Together these used 29 vCPU-minutes."]}}